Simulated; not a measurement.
{"what": "Modifying a surface, as before an etch: added N, on bare Ir(111)", "coverage": "6 N atoms in the cell, which is 7.9 per nm², or 1/2 for each (1×1) cell of the unreconstructed face", "series": "The coverage changes, through 1, 3, 4, 6, 9 and 12 in the cell.", "method": "Plane-wave PAW DFT in our DFT code, with a smooth cutoff centred on 570 eV, a shifted 4×4 mesh, a dipole correction, and Gaussian smearing of 0.2 eV, extrapolated to zero. Slabs and gases were relaxed in r²SCAN+rVV10. RPBE and rev-vdW-DF2 are single points on the r²SCAN+rVV10 structures and lattice, and of those only rev-vdW-DF2 has dispersion. The cell keeps the untreated lattice, so a modified layer can be strained. Energies have no zero-point, thermal or spin–orbit terms, and none is a barrier. Each slab's energy had a search for lower electronic states, spin-polarised ones included. Each gas is the lowest of a few shapes, in each functional's own lowest spin, which needn't be the measured ground state.", "starting_surface": "Ir₆₀, over 76.4 Å². The slab was cut from the bulk crystal, with 5 atomic layers. The lowest 2 are held at the bulk's places.", "search": "Basin hopping with short anneals, on the learned potentials PET-MAD-XS and PET-MAD-S (1.6), which have no spin, tried 11,680 structures, with the added atoms on the surface, in its bonds and beneath it. The lowest structures with other added elements were also tried here, first on a learned potential. The surface's own atoms could move, but none was added or lost. A structure didn't count if a molecule had come off, if two like added atoms had bonded, if one lay among the held atoms, or if it stood over 6 Å above the starting top. DFT calculated 16 of them and relaxed 13, with PET-MAD-S choosing the optimiser's steps. DFT ranked them without spin, apart from the few that had a search for lower states. The lowest in this cell needn't be the real surface's form, nor one that it can reach.", "known_errors": "This kind's check against measurements passed for structures, and missed for energies and levels. In r²SCAN+rVV10, 25 bond lengths of adatoms on metals, Si and Ge were off by a mean 1.3% (0.03 Å), and the commonest site was right in all 30 layers, though for I on Ni(100) the lowest structure was a rebuilt one, and not the measured overlayer. It overbound H, O, Cl and I on metals by a mean 12% of the bond to the free atom (0.41 eV in 14 cases, against a mark of 8%), and by 28% in the four with a halogen. On those 14, rev-vdW-DF2 erred by 12% and RPBE by 5%. They take the lowest calculated coverage, which can be below the measured one. In r²SCAN+rVV10, eight changes of a work function, ionisation energy or electron affinity were off by a mean 38% (0.51 eV, against a mark of 25%), and 11 of 12 measured signs were right. The largest error was 87% (2.6 eV), for O on diamond, where the search found a rebuilt layer that the real surface needn't have. Against nine measured enthalpies of reactions among main-group gases, the bare electronic energies were off by a mean 2% (0.16 eV) in r²SCAN+rVV10, 8% in RPBE, 5% in rev-vdW-DF2 and 2% in HSE06. Against four of tungsten's fluorides, which also lack spin–orbit coupling, r²SCAN+rVV10 overbound by a mean 7% (0.9 eV). Removal energies haven't been checked against measurements, and aren't etch rates. They can jump by several eV between coverages, with how well the hole heals. Of about 1,600 whose remaining atoms another calculation also reached, a fifth were over 10% lower with the rest in its lowest known form. RPBE's removal energies can be far below the others'. In one test each on Si, TiN and HfO₂, relaxing the slabs in RPBE at its own volume raised them by 1, 5 and 19% (up to 0.65 eV), which closed under a fifth of that difference. A second search, twice as hard and from another seed, ended over 0.05 eV a cell above or below the first in 3 of 78 plain overlayers, and in 33 of 76 rebuilt layers. Those 33 differed by a median 3% of the mean reaction energy (0.04 eV), and four by over 10%. On the same structures and one k-point, VASP differed from our DFT code by a mean 0.7% in both 173 reaction energies (0.01 eV) and 100 removal energies (0.03 eV).", "lowest_structure_in_r²SCAN+rVV10": "The added atoms lie on the surface, and break none of its back bonds.", "reaction_energies_eV (negative is downhill)": [{"reaction": "1/2 N₂(g) → N(surface)", "mean_from_the_starting_surface": {"r²SCAN+rVV10": 0.1, "RPBE": 0.59, "rev-vdW-DF2": 0.18}, "methods_on_its_sign": "they agree", "mean_from_4_to_6_in_the_cell": {"r²SCAN+rVV10": 0.71, "RPBE": 1.18, "rev-vdW-DF2": 0.77}}, {"reaction": "N(g) → N(surface)", "mean_from_the_starting_surface": {"r²SCAN+rVV10": -4.69, "RPBE": -4.47, "rev-vdW-DF2": -4.98}, "methods_on_its_sign": "they agree"}, {"reaction": "NH₃(g) → N(surface) + 3/2 H₂(g)", "mean_from_the_starting_surface": {"r²SCAN+rVV10": 1.1, "RPBE": 1.4, "rev-vdW-DF2": 1.02}, "methods_on_its_sign": "they agree"}], "taking_off_an_atom": {"about": "The energy to take one atom of the surface into the gas, alone or with ligands from within 5 Å. PET-MAD-S ranked up to 12 unlike atoms that have enough within that reach, mostly with only their own and the nearest others, and DFT relaxed what the easiest of those left behind. That had no further search, so each value is an upper bound on its reaction's energy in this cell. A lone atom was taken from a modified site. Bonds and moves are net changes, since a like atom can drop into the hole. Only these products were tried.", "from_this_surface": [{"leaves_as": "Ir(g)", "its_unpaired_electrons_in_r²SCAN+rVV10": 3, "energy_eV": {"r²SCAN+rVV10": 8.52, "RPBE": 7.18, "rev-vdW-DF2": 8.55}, "methods_on_the_sign": "they agree", "bonds_cut": {"Ir–Ir": 9, "Ir–N": 1}, "atoms_tried": 10, "largest_move_of_the_rest_Å": 0.14}], "from_the_starting_surface": [{"leaves_as": "Ir(g)", "its_unpaired_electrons_in_r²SCAN+rVV10": 3, "energy_eV": {"r²SCAN+rVV10": 9.39, "RPBE": 8.04, "rev-vdW-DF2": 9.35}, "methods_on_the_sign": "they agree", "bonds_cut": {"Ir–Ir": 9}, "atoms_tried": 1, "largest_move_of_the_rest_Å": 0.05}]}, "the_modified_layer": {"about": "All in r²SCAN+rVV10, as means over each group. For the surface's own atoms, two numbers are the values before and after the modification. Bonds are judged by distance. A back bond joins two of the starting surface's atoms, other than H and terminal groups, and counts as broken once it's 25% longer or another atom has gone into it. ICOHP (more negative for a stronger covalent bond, and not a bond energy) and the bond order ICOBI come from our DFT code's own, still provisional projection, and compare only between bonds of the same elements. Bader's charges are left out where their basins are in doubt. Löwdin's depend on the projection, and show only trends.", "added_atoms": [{"atoms": "3 N, bonded to 3 Ir, in an hcp hollow", "height_over_those_Å": 1.15, "Bader_charge_e": -0.71, "Löwdin_charge_e": -0.57, "N–Ir": {"length_Å": 1.958, "range_Å": [1.9, 2.02], "ICOHP_eV": -4.88, "ICOBI": 0.69}}, {"atoms": "3 N, bonded to 3 Ir, in an fcc hollow", "height_over_those_Å": 1.19, "Bader_charge_e": -0.71, "Löwdin_charge_e": -0.58, "N–Ir": {"length_Å": 1.967, "range_Å": [1.91, 2.02], "ICOHP_eV": -4.76, "ICOBI": 0.69}}], "lowest_and_highest_added_atom_over_the_starting_top_Å": [1.19, 1.36], "mean_distance_to_the_nearest_like_added_atom_Å": {"N": 2.79}, "the_surface's_atoms": [{"atoms": "6 Ir, bonded to 1 N of the added atoms", "rise_Å": 0.06, "Bader_charge_e": [-0.07, 0.24], "change_of_Löwdin_charge_e": 0.24, "back_bonds_an_atom": {"before": 9.0, "kept": 9.0}, "kept_back_bonds": {"to": "Ir", "length_Å": [2.699, 2.72], "ICOHP_eV": [-1.53, -1.34], "ICOBI": [0.277, 0.234]}}, {"atoms": "6 Ir, bonded to 2 N of the added atoms", "rise_Å": 0.16, "Bader_charge_e": [-0.07, 0.45], "change_of_Löwdin_charge_e": 0.41, "back_bonds_an_atom": {"before": 9.0, "kept": 9.0}, "kept_back_bonds": {"to": "Ir", "length_Å": [2.699, 2.752], "ICOHP_eV": [-1.53, -1.15], "ICOBI": [0.277, 0.209]}}], "broken_back_bonds_in_the_cell": 0}, "levels_eV": {"work_function_before_and_after": {"r²SCAN+rVV10": [5.65, 6.25], "RPBE": [5.36, 5.92], "rev-vdW-DF2": [5.77, 6.3]}, "its_change": {"r²SCAN+rVV10": 0.6, "RPBE": 0.56, "rev-vdW-DF2": 0.54}}, "other_structures": {"others_that_r²SCAN+rVV10_relaxed_to_within_0.01_to_0.2_eV_a_cell": 9, "some_with_other_sites_or_bonds (which needn't be the next lowest)": [{"r²SCAN+rVV10_energy_above_this_one_eV_a_cell": 0.03, "added_atoms": "4 N bonded to 3 Ir, in an hcp hollow; 2 N bonded to 3 Ir, in an fcc hollow. Broken bonds of the surface's own: 0."}, {"r²SCAN+rVV10_energy_above_this_one_eV_a_cell": 0.37, "added_atoms": "6 N bonded to 3 Ir. Broken bonds of the surface's own: 3."}]}, "structure": {"about": "Relaxed in r²SCAN+rVV10, in Cartesian Å, and without its 36 deepest atoms.", "cell": [[9.391, 0.0, 0.0], [-4.695, 8.133, 0.0], [0.0, 0.0, 28.0]], "added": ["N 2.28 1.48 12.15", "N 4.82 2.71 12.14", "N 9.31 0.09 12.12", "N 3.20 5.41 12.11", "N 0.82 6.84 12.04", "N -1.58 5.25 11.99"], "others": ["Ir 1.59 0.01 11.00", "Ir 3.89 1.35 10.98", "Ir 3.99 6.78 10.96", "Ir 3.97 4.05 10.94", "Ir 1.61 5.37 10.92", "Ir -0.79 6.77 10.91", "Ir 1.54 2.71 10.90", "Ir 8.52 1.33 10.88", "Ir 6.26 2.64 10.86", "Ir -0.75 3.94 10.85", "Ir 1.55 8.11 10.84", "Ir -3.09 5.40 10.83", "Ir -1.56 8.12 8.65", "Ir -3.91 6.78 8.64", "Ir 0.78 4.09 8.63", "Ir 5.49 4.07 8.62", "Ir 3.12 2.72 8.61", "Ir 3.13 8.13 8.61", "Ir 5.48 1.35 8.60", "Ir -1.56 2.73 8.59", "Ir 3.12 5.43 8.59", "Ir 0.78 1.37 8.59", "Ir 0.78 6.77 8.58", "Ir -1.56 5.43 8.56"]}, "run_times": ["r²SCAN+rVV10 relaxation of the starting surface in our DFT code, with other functionals' single points (60 atoms): 1,848 s on 16 vCPUs (AMD EPYC).", "r²SCAN+rVV10 relaxations of a gas in our DFT code, with other functionals' single points, 5 runs (1 to 4 atoms): 29 to 1,211 s each on 8 vCPUs (AMD EPYC, Intel Xeon).", "relaxations with the treatment undone, on the learned potential PET-MAD-S (1.6): 39 s on 32 vCPUs (AMD EPYC 9755).", "r²SCAN+rVV10 relaxations of the surfaces that products leave behind, in our DFT code, with other functionals' single points, 2 runs (59 to 65 atoms): 1,747 to 2,865 s each on 32 vCPUs (Intel Xeon).", "basin hopping on the learned potentials PET-MAD-XS and PET-MAD-S (1.6), 2 runs (66 atoms): 750 to 936 s each on 16 vCPUs (Intel Xeon).", "r²SCAN+rVV10 relaxations of a coverage's candidates in our DFT code, with other functionals' single points (66 atoms): 5,526 s on 32 vCPUs (AMD EPYC).", "relaxations with a learned potential, and not DFT (66 atoms): 1 s on one shared H100."]}